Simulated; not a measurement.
{"formula": "Ca3Ni3(AsO4)4", "space_group": "P2_1/c", "property": "effective masses", "method": {"name": "r²SCAN+U without spin–orbit coupling or phonons, as the bare bands' conductivity masses, averaged over each edge's carriers at 300 K", "program": "The DFT code and BoltzTraP2 26.3.1"}, "notes": ["A carrier's mass is the harmonic mean over directions.", "The distance to the next band is the least at one k-point, among the states within 0.1 eV of the edge.", "The masses are averaged over magnetic domains.", "The moments are held in their order, which a real crystal may have lost at 300 K. Another order, even of nearly the same energy, can halve or double a heavy mass.", "Values are capped at 50 mₑ. A heavier mass is only rough, and the interpolation's noise can make it far too light.", "These masses can depend strongly on the U, and with the same U two codes differed by a quarter in one of our tests. Real carriers in such a crystal may hop as small polarons, which are left out.", "The remaining notes are on the crystal's structure and ground state.", "In our tests on oxides of divalent Mn or Ni, the gap in r²SCAN with a U was mostly too narrow, by up to 1.8 eV.", "r²SCAN+U can choose the wrong magnetic order, or give one to a crystal that really has none."], "caution": "Some of these results are doubtful; see the notes after them.", "structure": {"cell": {"a": 8.878, "b": 5.052, "c": 16.994, "beta": 115.63}, "sites": [["Ca", "2a", 0, 0, 0], ["Ca", "4e", 0.3071, 0.0297, 0.2712], ["Ni", "2d", 0.5, 0, 0.5], ["Ni", "4e", 0.2043, 0.5311, 0.3771], ["As", "4e", 0.0431, 0.5195, 0.1569], ["As", "4e", 0.4368, 0.5281, 0.596], ["O", "4e", 0.0202, 0.645, 0.6405], ["O", "4e", 0.1029, 0.1347, 0.5891], ["O", "4e", 0.1401, 0.5929, 0.8472], ["O", "4e", 0.1972, 0.0319, 0.7591], ["O", "4e", 0.2604, 0.5894, 0.5056], ["O", "4e", 0.4098, 0.2184, 0.9136], ["O", "4e", 0.4273, 0.6312, 0.6863], ["O", "4e", 0.4878, 0.7164, 0.8981]], "relaxed_in": "r²SCAN+U (U = 2.4 eV on Ni)", "starting_structure": "a calculated one from the Materials Project"}, "values": {"electron_mass_mₑ": "over 50", "electron_masses_by_direction_mₑ": {"along a": "over 50", "along b": "over 50", "normal to the ab plane": "over 50"}, "electron_density_of_states_mass_mₑ": 14, "effective_density_of_conduction_states_at_300_K_per_cm3": 1.3e+21, "distance_to_the_next_conduction_band_of_its_spin_eV": 0.0, "hole_mass_mₑ": 28, "hole_masses_by_direction_mₑ": {"at 12° from the normal to the ab plane": 20, "along b": 22, "at 12° from a": "over 50"}, "hole_density_of_states_mass_mₑ": 13, "effective_density_of_valence_states_at_300_K_per_cm3": 1.2e+21, "distance_to_the_next_valence_band_of_its_spin_eV": 0.0}, "ground_state": {"method": "r²SCAN+U", "program": "dft", "energy_above_hull_meV_per_atom": 31, "magnetic_order": "antiferromagnetic"}, "notes_on_the_results": {"notes": ["Electrons: 57 mₑ along a, 160 along b and 650 normal to the ab plane, with a harmonic mean of 120. Their density-of-states mass, with all bands and valleys, is 13.7 mₑ. At the edge's own wavevector, the next band of its spin lies 0.02 eV higher. Among the states within 0.1 eV of the edge, that vertical distance falls to zero.", "Holes: 19.5 mₑ at 12° from the normal to the ab plane, 21.7 along b and 120 at 12° from a, with a harmonic mean of 28.4. Their density-of-states mass, with all bands and valleys, is 13.1 mₑ. At the edge's own wavevector, the next band of its spin lies 0.05 eV lower. Among the states within 0.1 eV of the edge, that vertical distance falls to zero.", "The magnetic cell is twice as large as the crystal's primitive cell. That folds the bands, so the next band can be the same one, brought from another wavevector.", "The interpolation failed our checks on a uniform k-mesh of 48 points, so these masses are from one of 120, with any finer points near the band edges.", "A check of the slopes at some points suggests that the interpolation makes the holes about 8% too heavy."], "on_the_method": {"known_error": "We have no test on magnets or on bands as narrow as its electrons' and holes', whose masses depend strongly on the functional and the U, and whose real carriers often hop as small polarons."}}, "run_times": {"this_property": ["r²SCAN+U single point with band energies, 22 runs (104 atoms, 30 k-points, spin-polarised): from 2.4 min (bands at 26 k-points) to 22 min (bands at 108 k-points) on 16 vCPUs, summing to 4.3 h.", "BoltzTraP2, band interpolation and Boltzmann transport, 2 runs (104 atoms, 32 bands): 4 s (46 irreducible k-points) and 14 s (518 irreducible k-points) on 4 vCPUs (AMD EPYC).", "Together these used 69 vCPU-hours."]}}